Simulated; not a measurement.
{"formula": "CH3NH3SnBr3", "space_group": "Pm", "property": "refractive index and optical absorption", "method": {"name": "r²SCAN+rVV10 by independent particles, moved to HSE06's gap, without excitons, local fields, phonons or spin–orbit coupling", "program": "dft", "known_error": "In our tests on 54 crystals with direct gaps over 1.2 eV, it missed the refractive index measured below the gap by 3% on average, while Abbe numbers were about a quarter too high, and absorption near the edge was often only half the measured."}, "notes": ["Local fields would lower the index and the absorption most for light polarised perpendicular to its layers. In our tests on four layered semiconductors, that index less the one within the layers was 0.2 to 0.6 too high, so a large birefringence may be half the real one, and a small one many times too small or of the wrong sign.", "The onsets share the error of HSE06's gap. In our tests on 150 semiconductors to which it gave 1 to 4 eV, HSE06 missed the measured gap by 0.3 eV on average, and was up to about 1 eV too narrow in ionic ones.", "If this is a halide perovskite, its gap with the coupling is far too narrow: in our tests by 0.5 eV with germanium, and in static cubic cells by 1.1 to 2.1 with tin and 1.5 with lead.", "Coordinates of k are in the reciprocal axes of the conventional cell.", "The remaining notes are on the crystal's structure and ground state.", "With spin–orbit coupling a gap in r²SCAN+rVV10 is usually too narrow, so it needn't be nearer the real one than the gap without."], "caution": "Some of these results are doubtful; see the notes after them.", "structure": {"cell": {"a": 5.846, "b": 5.796, "c": 5.934, "beta": 97.4}, "sites": [["N", "1a", 0, 0, 0], ["H", "1a", 0.1042, 0, 0.153], ["H", "1a", 0.0245, 0, 0.6497], ["H", "2c", 0.2481, 0.1542, 0.8202], ["H", "2c", 0.8962, 0.1437, 0.9943], ["Sn", "1b", 0.5802, 0.5, 0.378], ["C", "1a", 0.1412, 0, 0.808], ["Br", "1a", 0.5573, 0, 0.3512], ["Br", "1b", 0.1058, 0.5, 0.3606], ["Br", "1b", 0.6555, 0.5, 0.8472]], "relaxed_in": "r²SCAN+rVV10", "starting_structure": "a calculated one from the Alexandria database"}, "values": {"refractive_index_at_long_wavelengths": 2.29, "electronic_permittivity": 5.22, "refractive_index_at_589_nm": 2.56, "refractive_index_at_589_nm_by_polarisation": {"nearly perpendicular to the ab plane": 2.36, "at 5° from a": 2.65, "along b": 2.68}, "birefringence_at_long_wavelengths": 0.212, "birefringence_at_589_nm": 0.318, "abbe_number": null, "onset_of_direct_absorption_at_1_per_μm_eV": 1.34, "onset_above_band_gap_eV": 0.08, "onset_of_direct_absorption_at_10_per_μm_eV": 2.22, "direct_absorption_at_589_nm_per_μm": 8.6, "efficiency_of_an_ideal_solar_cell_0.5_μm_thick_by_direct_absorption_percent": 30.8}, "ground_state": {"method": "r²SCAN+rVV10", "program": "dft", "energy_above_hull_meV_per_atom": 41, "magnetic_order": "none"}, "notes_on_the_results": {"notes": ["Every transition is moved up by 0.28 eV, which makes the least direct gap 1.27 eV, as in HSE06. That is also its band gap.", "The transition across r²SCAN+rVV10's least direct gap, at the zone-boundary point k = (0.5, 0.5, −0.5), is allowed: its Kane energy 2|p|²/m is 3.74 eV, as a mean over polarisations. Another strong transition lies only 0.08 eV higher, and isn't counted.", "Some polarisation reaches 1 per μm at 1.29 eV, and at 1.46 eV all of them do, a spread of 0.17 eV. The first polarisation lies along b and the last nearly perpendicular to the bc plane, 90° apart.", "Up to 8 eV, the mean ε₂, smoothed by 0.1 eV, has peaks of 4.6 at 3.0 eV and 3.0 at 5.2 eV.", "Light of 589 nm lies above the direct gap, so the index there is the real part of a complex one, which we haven't tested and which can change fast with the wavelength. The mean index rises by 0.0590 from 656 to 486 nm, for an Abbe number of 26.5, which doesn't count, since the crystal absorbs at or near those wavelengths.", "Sunlight (AM1.5G) offers 36.8 mA/cm² above the band gap of 1.27 eV, of which a film 500 nm thick on a mirror, with no reflection at its front, absorbs 34.5. With only the radiative loss of a perfect absorber with that gap, a film's efficiency would be 30.8%.", "Spin–orbit coupling, which is left out, narrows the least direct gap by 0.27 eV, and may move the onsets by as much. The absorption at 589 nm could then be much stronger.", "The remaining notes are on the crystal's structure and ground state.", "The crystal's relaxation moved far from the starting structure.", "At its size, the gap in r²SCAN+rVV10 is typically 20 to 40% too narrow, by our tests, and can be under half the real one."]}, "run_times": {"this_property": ["HSE06 single point with band energies (12 atoms, 90 k-points, bands at 2 k-points): 26 s on 16 vCPUs (Intel Xeon).", "r²SCAN+rVV10 single point with independent-particle optics (12 atoms, 90 k-points, 66 bands, k·p interpolation between the k-points): 25 s on 4 vCPUs (AMD EPYC).", "r²SCAN+rVV10 single point with independent-particle optics (12 atoms, 90 k-points, 1 k-point for the optics, 17 empty bands): 15 s on 4 vCPUs (AMD EPYC).", "Together these used 9.6 vCPU-minutes."]}}